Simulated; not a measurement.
{"formula": "BaAlGeF", "space_group": "P4/nmm", "property": "core-level shift in X-ray photoemission", "of": {"line": "Ba 3d", "reference": "barium, in space group 229"}, "method": {"name": "r²SCAN without spin–orbit coupling, with a core electron lifted to the Fermi level on one atom in a supercell of 64 atoms, and the valence electrons relaxed (ΔSCF). Our own script subtracts the reference crystal's result", "program": "VASP 6.6.1", "known_error": "In our tests on 43 lines of metals it missed the measured shifts by 0.3 eV on average, and Pd's and Pt's in intermetallics were about 0.6 too high."}, "notes": ["A positive shift is a higher binding energy than the reference's. The initial-state part is from the level's depth in the ground state, and the screening part is positive where the hole is screened less well than in the reference. Satellites, vibrations and surfaces are left out.", "The level's depth is from the crystal's own cell, and the screening part from two runs of the supercell with the same settings, with the hole and without. There the hole's atom is a species of its own, and the others may have softer PAW files.", "The reference was calculated at its measured structure."], "caution": "The crystal's structure or ground state is in some doubt; see the notes after the results.", "structure": {"origin_choice": 2, "cell": {"a": 4.227, "c": 9.894}, "sites": [["Ba", "2c", 0.25, 0.25, 0.3418], ["Al", "2a", 0.75, 0.25, 0], ["Ge", "2c", 0.25, 0.25, 0.8452], ["F", "2b", 0.75, 0.25, 0.5]], "relaxed_in": "r²SCAN", "starting_structure": "a calculated one from the Materials Project"}, "values": {"binding_energy_from_the_fermi_level_eV": 780.26, "binding_energy_shift_eV": -0.24, "initial_state_part_eV": -1.39, "screening_part_eV": 1.15, "counted_from": "the Fermi level", "reference_counted_from": "the Fermi level"}, "ground_state": {"method": "r²SCAN", "program": "our DFT code", "energy_above_hull_meV_per_atom": 0, "magnetic_order": "none"}, "notes_on_the_results": {"notes": ["The remaining notes are on the crystal's structure and ground state.", "The ground state's bands, in r²SCAN, touch or overlap only slightly, and that functional can close a real gap."]}, "run_times": {"this_property": ["VASP, r²SCAN ground state with its core levels, 2 runs: 29 s (1 atom, 15×15×15 k-mesh) and 76 s (8 atoms, 486 k-points) on 16 vCPUs.", "VASP, r²SCAN ΔSCF core-level binding energy from a ground state and a core-hole run, 2 runs: 5.8 min (27 atoms, 3×3×3 k-mesh) and 7.8 min (64 atoms, 16 k-points) on 16 vCPUs.", "Together these used 4.1 vCPU-hours.", "Its runs, timed or not, include those on its reference."]}}